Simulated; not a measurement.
{"formula": "MgCdTe2", "space_group": "Pmn2_1", "property": "point defect", "of": {"defect": "Cd vacancy"}, "method": {"name": "HSE06 supercell at one k-point, with the atoms held where r²SCAN+rVV10 left them after a search in PBEsol, and corrected for its size", "program": "VASP 6.6.1, with our DFT code for the band gap and the permittivities, and pydefect 0.10.1 for the correction", "known_error": "This sort of defect wasn't checked systematically, but donors' levels deeper than 0.1 eV were 0.3 eV from measured ones on average, and anion vacancies' 0.5 eV; it binds localised holes less deeply than our study in r²SCAN, by up to 2 eV in the widest gaps."}, "notes": ["Charges from +4 to −2 were calculated, in a supercell of 48 atoms whose images lie 10.9 Å apart. There, at one mean-value k-point, away from Γ, VASP relaxed 49 defect structures with PBEsol, and then, with r²SCAN+rVV10, the best at each charge that the defect held. A relaxation stops, often at its first step in the second functional, once it is predicted to gain under 4 meV more in the first or 8 meV in the second, and that gain is counted. One that runs out of steps may have up to 50 meV left. The size correction (after Kumagai and Oba) uses a static permittivity of 8.4 to 8.8 by axis.", "The remaining notes are on the crystal's structure and ground state.", "The gap in r²SCAN+rVV10 is typically 20 to 30% too narrow, by our tests.", "With spin–orbit coupling a gap in r²SCAN+rVV10 is usually too narrow, so it needn't be nearer the real one than the gap without."], "caution": "Some of these results are doubtful; see the notes after them.", "structure": {"cell": {"a": 4.587, "b": 7.908, "c": 7.498}, "sites": [["Mg", "2a", 0, 0.0815, 0], ["Cd", "2a", 0, 0.4142, 0.4996], ["Te", "2a", 0, 0.0777, 0.372], ["Te", "2a", 0, 0.4134, 0.8768]], "relaxed_in": "r²SCAN+rVV10", "starting_structure": "a calculated one from the Alexandria database"}, "values": {"host_band_gap_eV": 2.35, "stable_charges": [2, 0, -1, -2], "further_charges_may_be_stable": true, "transition_levels": [{"charges": "+2/0", "above_valence_band_eV": 0.52, "below_conduction_band_eV": 1.83}, {"charges": "0/-1", "above_valence_band_eV": 0.77, "below_conduction_band_eV": 1.58}, {"charges": "-1/-2", "above_valence_band_eV": 0.8, "below_conduction_band_eV": 1.55}]}, "ground_state": {"method": "r²SCAN+rVV10", "program": "our DFT code", "energy_above_hull_meV_per_atom": 3, "magnetic_order": "none"}, "notes_on_the_results": {"notes": ["VASP then ran HSE06 on five of the defect's structures and on the perfect cell, with the atoms held. Those are the states that were stable in r²SCAN or might become so, and the hybrid hasn't tested any other charge. The valence-band top is the perfect cell's highest level, moved by r²SCAN's step from its k-point to the true top, and the gap of 2.4 eV is HSE06's by our DFT code. These values leave out spin–orbit coupling, which narrows the ground state's gap by 0.22 eV.", "As the Fermi level rises through the gap, the defect's charge goes from +2 to 0, then −1, then −2. (+2/0) lies 0.52 eV above the valence-band top and 1.83 eV below the conduction-band bottom. It takes more than one electron at once, and there the charge +1 lies at most 0.52 eV higher (which is what a free hole adds to the charge of 0), so the size of any negative U isn't known. (0/−1) lies 0.77 eV above the valence-band top and 1.58 eV below the conduction-band bottom. (−1/−2) lies 0.80 eV above the valence-band top and 1.55 eV below the conduction-band bottom.", "Counting from the valence-band top, the study from r²SCAN+rVV10's energies, in the same gap, has (+2/−1) unsettled at 0.33 eV; (−1/−2) at 1.13 eV. That study's energy at a charge of −1 isn't plain r²SCAN's, whose self-interaction tends to spread a carrier. The trapped hole's energy is taken from its orbital, as calculated in the same structure without that carrier.", "At a charge of −2, its 4 nearest Te (at first 2.83 Å away) move about 0.25 Å inwards. At a charge of −1, with one unpaired electron and 65% of the atoms' spin on one Te, its 4 nearest Te (at first 2.83 Å away) move by up to 0.2 Å outwards and 0.3 Å inwards. At a charge of 0, its 4 nearest Te (at first 2.83 Å away) move by 0.2 to 0.7 Å inwards, and two Te have formed a bond of 2.83 Å. At a charge of +2, one Te atom nearby moves 3.5 Å, into the empty site, and then has 3 Te at 2.92 to 2.97 Å.", "With self-interaction taken out, the study in r²SCAN traps a hole 1.13 eV from the valence-band top, at a charge of −1. Methods can differ by half an eV or more on such a carrier, even on one structure.", "At a charge of +4, +2 and 0 at least one starting structure didn't settle, or rearranged the whole cell, and is left out. At a charge of 0 or above, the vacancy's holes can bond the anions around it in many ways. So further starting structures brought those anions together, or moved one towards the empty site. The most promising new structures, if any, were also relaxed in r²SCAN+rVV10, and count where it finds them clearly lower. A still lower one isn't ruled out.", "At a charge of +2 it has in effect become Te on Cd's site beside a vacancy of Te. No barrier to that change was calculated, so a plain vacancy may persist, with other levels. Only the nearest neighbours are listed, so longer bonds may be left out.", "The charge −1 is stable by only 0.02 eV, which is within this method's error, so it may not be stable at all.", "Another form of this crystal is 1 meV per atom lower, so this one may be unstable to a distortion that this supercell can't hold."]}, "run_times": {"this_property": ["Our DFT code, r²SCAN single point, 2 runs (8 atoms): 7 s (45 k-points) and 14 s (144 k-points) on 4 vCPUs (AMD EPYC).", "Our DFT code, r²SCAN single point with band energies, 2 runs (8 atoms, 45 k-points): 6 s (bands at 4 k-points) and 11 s (bands at 48 k-points) on 4 vCPUs (AMD EPYC).", "Our DFT code, HSE06 single point with band energies (8 atoms, 45 k-points, bands at 2 k-points): 65 s on 16 vCPUs (AMD EPYC).", "Our DFT code, r²SCAN single point with band energies (8 atoms, 72 k-points, bands at 4 k-points): 13 s on 4 vCPUs (AMD EPYC).", "Our DFT code, r²SCAN DFPT Γ-point phonons, permittivity and Born charges with their ground state (8 atoms, 54 k-points, further k-points of its own for the field's response): 58 s on 16 vCPUs (AMD EPYC).", "pydefect, finite-size charge corrections, 55 runs: 2 to 3 s each on 4 vCPUs (AMD EPYC), summing to 2.2 min.", "Its runs, timed or not, include those on the perfect crystal, and the semilocal search for the defect's structures."]}}